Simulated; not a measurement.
{"fragment": "IrCp(CO)", "formula": "IrC6H5O", "abbreviations": {"Cp": "cyclopentadienyl, C5H5"}, "face": "Ir(100)", "about": "Part of a network of reactions for the thermal atomic layer deposition of Ir on itself. The slab was cut from the crystal at rev-vdW-DF2's lattice (a = 3.859 Å), and is 7.7 Å thick, with its lowest 60% of atoms held. In rev-vdW-DF2 its surface energy is 22% above that of the lowest face that was tried, (111). In rev-vdW-DF2's tests of this slab with Cl, CO and an adatom, a finer k-mesh than the energies' moved an energy of adsorption by up to 0.009 eV (0.5%), a wider cell (where the site was the same) by 0.02 eV (0.9%), and more held layers by 0.06 eV (3.3%), where the percentages are of those energies' mean size. This face is as it was cut. A real clean Ir(100) takes on a denser, nearly hexagonal top layer, which many adsorbates undo, and which wasn't calculated.", "method": "Plane-wave PAW DFT. rev-vdW-DF2 made the structures and vibrations, from starts that learned potentials proposed, and r²SCAN+rVV10, optB88-vdW and RPBE are single points on those structures. optB88-vdW is close kin to rev-vdW-DF2, so their agreement shows little, and RPBE has no dispersion, so it binds large fragments too weakly. A star marks what is adsorbed. Each fragment is alone in its cell on a clean face, where a film that grows is crowded and rough. Energies are electronic, with no zero-point energy unless they say so. The slab is Ir80, with its lowest 48 atoms held, in a cell of 1.19 nm² by 25 Å, with a dipole correction. Its k-mesh is 2×2 shifted for structures and 3×3 shifted for energies, which are extrapolated from a Gaussian smearing of 0.2 eV. Each energy had a search for lower electronic states. rev-vdW-DF2's also tested for a magnet, and the other methods have spin only where it found one. Free molecules and solids were relaxed in rev-vdW-DF2 too, in cells and meshes of their own, and each method has one cutoff for them and the slab. Atoms count as bonded within 1.22 times the sum of their covalent radii plus 0.1 Å, and hollows of different stacking aren't told apart. Wavenumbers are with the slab held still, so by the reduced mass the stretch of a bond to one of its atoms is too low, by up to about half where that atom is much the lighter.", "search": "The learned potential PET-MAD relaxed 112 starts, which were made by docking it at random sites. It then tried 96 changes to the lowest. Another learned potential relaxed 144 more starts. DFT relaxed 3 of the proposed structures.", "known_errors": ["Against 9 binding energies of H, O and small molecules on Ru, Rh and Ir, derived from measurements, the mean absolute error was 0.33 eV (29% of the mean size) in rev-vdW-DF2, 0.49 (43%) in r²SCAN+rVV10, 0.33 (29%) in optB88-vdW and 0.29 (25%) in RPBE. In rev-vdW-DF2, all of them were too strong. RPBE's error is mostly that of NH₃ and two alkanes, which it binds too weakly or not at all. In rev-vdW-DF2, 7 differences between them of over 0.2 eV (0.61 on average) were 25% off, and 100% had the right sign. So rev-vdW-DF2 missed our pass mark (0.2 eV and 25%, with differences under 50% off and 85% right in sign). Trends between faces are barely tested. No measured case had a halogen, a precursor or a large ligand, or was on Mo or a compound.", "In all 26 whole reactions that were checked against tabulated enthalpies (of metal halides, carbonyls and RuO₄), all four methods put the way from the gaseous precursor to the film too far uphill, by a mean 1.6 to 1.9 eV a molecule (47% to 57% of the mean size). Their spread doesn't show this error, and how it's shared among the steps is unknown.", "A random 75 early fragments were searched again, about three times as hard and from another seed. In rev-vdW-DF2 that found a state over 0.1 eV lower (3% of a mean formation energy) in 6 of them, by at most 0.8 eV. The larger ones among them had had about 50 to 65 starts on PET-MAD, where later ones have 112."], "first_starts_that_became_something_else_on_PET-MAD": {"Ir(Cp)* + CO*": 12, "Ir(cyclo[CCHCHCHCH])(CO)* + H*": 7}, "formation_energy_eV": {"reaction": "Ir(solid) + 6 CH4(g) + H2O(g) → IrCp(CO)* + 10.5 H2(g)", "rev-vdW-DF2": 4.71, "r²SCAN+rVV10": 5.28, "optB88-vdW": 4.72, "RPBE": 6.85, "range": "2.14 eV, 40% of their mean size (0.57 eV without RPBE)", "signs": "agree"}, "in_rev-vdW-DF2": {"bonded": "Ir to 4 Ir; C to 1 Ir (×4)", "bonds_to_the_slab_Å": {"Ir1–Ir(s)": [2.52, 2.52, 2.72, 2.72], "C2–Ir(s)": [2.13], "C4–Ir(s)": [2.23], "C8–Ir(s)": [2.23], "C10–Ir(s)": [2.13]}, "own_bonds_Å": {"C2–C4": 1.5, "Ir1–C6": 2.08, "C4–C6": 1.51, "C6–C8": 1.51, "C2–C10": 1.5, "C8–C10": 1.5, "Ir1–C12": 1.85, "C12–O13": 1.16}, "bader_charge_e": -0.14, "bader_charges_e": {"Ir1": 0.25, "C2": -0.1, "C4": -0.09, "C6": -0.1, "C8": -0.09, "C10": -0.1, "C12": 0.93, "O13": -1.09}, "work_function_eV": {"clean": 5.81, "with_it": 5.14}, "d_band_centre_of_the_bonded_atoms_when_clean_eV": -2.02, "largest_move_of_a_slab_atom_Å": 0.17, "wavenumbers_cm-1": "25 58 91 120 140 151 208 215 349 362 384 460 483 511 609 620 723 733 826 862 886 902 903 906 949 960 982 1007 1169 1174 1201 1235 1272 1966 2937 2981 2992 3043 3044", "poses_and_their_eV_above_it_on_the_structures_mesh": [["Ir to 4 Ir; C to 1 Ir (×4)", 0.0], ["Ir to 4 Ir; C to 2 Ir", 0.59]], "structure_Å": "Ir1 0.00 0.00 1.75; C2 -3.99 -0.75 2.01; H3 -4.76 -1.25 2.62; C4 -2.57 -1.19 2.20; H5 -2.41 -2.16 2.68; C6 -1.82 0.00 2.75; H7 -1.64 0.00 3.84; C8 -2.57 1.19 2.20; H9 -2.41 2.16 2.68; C10 -3.99 0.75 2.01; H11 -4.76 1.25 2.62; C12 1.24 -0.02 3.13; O13 2.04 -0.02 3.97; Ir(s) -1.70 1.40 0.16; Ir(s) -1.70 -1.40 0.16; Ir(s) 1.13 1.47 0.05; Ir(s) 1.13 -1.47 0.05; Ir(s) -4.39 -1.36 0.01; Ir(s) -4.39 1.36 0.01"}, "notes_on_the_results": {"doubts": ["It has a ring that lies on the slab, and holds its Ir by only one carbon, so it's well on the way to splitting."]}, "run_times": ["a search for a fragment's poses with the learned potential PET-MAD (93 atoms): 1,268 s on 16 vCPUs (Intel Xeon).", "relaxations with a learned potential, and not DFT (93 atoms): 27 s on one shared H100.", "rev-vdW-DF2 relaxation of a slab, 4 runs (80 to 93 atoms): 58 to 703 s each on 16 vCPUs (AMD EPYC, Intel Xeon).", "rev-vdW-DF2 single point on a slab, with a search for lower electronic states, 3 runs (80 to 93 atoms): 29 to 641 s each on 16 vCPUs (AMD EPYC).", "r²SCAN+rVV10 single point on a slab, with a search for lower electronic states, 2 runs (80 to 93 atoms): 193 to 200 s each on 16 vCPUs (AMD EPYC).", "optB88-vdW single point on a slab, with a search for lower electronic states, 2 runs (80 to 93 atoms): 49 to 86 s each on 16 vCPUs (AMD EPYC).", "RPBE single point on a slab, with a search for lower electronic states, 2 runs (80 to 93 atoms): 50 to 56 s each on 16 vCPUs (AMD EPYC, Intel Xeon).", "rev-vdW-DF2 force constants of an adsorbate by finite differences in the DFT code, 3 runs (93 atoms): 456 to 1,589 s each on 16 vCPUs (AMD EPYC, Intel Xeon)."]}